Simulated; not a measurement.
{"formula": "Rb2KGaCl6", "space_group": "P-3m1", "property": "refractive index and optical absorption", "method": {"name": "r²SCAN+rVV10 by independent particles, moved to HSE06's gap, without excitons, local fields, phonons or spin–orbit coupling", "program": "dft", "known_error": "In our tests on 54 crystals with direct gaps over 1.2 eV, it missed the refractive index measured below the gap by 3% on average, while Abbe numbers were about a quarter too high, and absorption near the edge was often only half the measured."}, "notes": ["The onsets rest on HSE06's gap, which is too narrow in such halides, and leave out excitons, which lower a real edge and so take back part of that error. In our tests on five, that gap lay from 1.5 eV under the measured edge of absorption to 0.3 above it.", "The remaining notes are on the crystal's structure and ground state.", "The gap of a halide in r²SCAN+rVV10 is typically 25 to 35% too narrow, by our tests."], "caution": "The crystal's structure or ground state is in some doubt; see the notes after the results.", "values": {"refractive_index_at_long_wavelengths": 1.6, "electronic_permittivity": 2.57, "refractive_index_at_589_nm": 1.62, "birefringence_at_long_wavelengths": 0.003, "birefringence_at_589_nm": 0.003, "abbe_number": 42, "onset_of_direct_absorption_at_1_per_μm_eV": 5.07, "onset_above_band_gap_eV": 0.29, "onset_of_direct_absorption_at_10_per_μm_eV": 5.82, "direct_absorption_at_589_nm_per_μm": 0, "efficiency_of_an_ideal_solar_cell_0.5_μm_thick_by_direct_absorption_percent": 0.0}, "structure": {"cell": {"a": 7.034, "c": 7.471}, "sites": [["Rb", "2d", "1/3", "2/3", 0.3474], ["K", "1a", 0, 0, 0], ["Ga", "1b", 0, 0, 0.5], ["Cl", "6i", 0.1595, 0.8405, 0.685]], "relaxed_in": "r²SCAN+rVV10", "starting_structure": "a calculated one from the Alexandria database"}, "ground_state": {"method": "r²SCAN+rVV10", "program": "dft", "energy_above_hull_meV_per_atom": 54, "magnetic_order": "none"}, "notes_on_the_results": {"notes": ["Every transition is moved up by 0.89 eV, which makes the least direct gap 4.77 eV, as in HSE06. That is also its band gap.", "The transition across r²SCAN+rVV10's least direct gap, at Γ, is forbidden or nearly so: its Kane energy 2|p|²/m is under 0.01 eV. The first transition at that point whose mean Kane energy is 1 eV or more lies 0.28 eV higher.", "Some polarisation reaches 1 per μm at 5.06 eV, and at 5.51 eV all of them do, a spread of 0.45 eV. By axis, it is first reached at 5.06 eV across c and 5.51 eV along c.", "Up to 12 eV, the mean ε₂, smoothed by 0.1 eV, has peaks of 0.78 at 6.1 eV, 3.2 at 8.2 eV and 3.4 at 10.0 eV.", "The remaining notes are on the crystal's structure and ground state.", "Another structure of this formula, one from the Materials Project in space group Fm-3m, lies 9 meV per atom below the crystal."]}, "run_times": {"this_property": ["HSE06 single point with band energies (10 atoms, 18 k-points, bands at 2 k-points): 6 s on 16 vCPUs (AMD EPYC).", "r²SCAN+rVV10 single point with independent-particle optics (10 atoms, 4×4×4 k-mesh, 97 bands, k·p interpolation between the k-points): 74 s on 4 vCPUs (Intel Xeon).", "r²SCAN+rVV10 single point with independent-particle optics (10 atoms, 4×4×4 k-mesh, 1 k-point for the optics, 27 empty bands): 35 s on 4 vCPUs (Intel Xeon).", "Together these used 8.9 vCPU-minutes."]}}